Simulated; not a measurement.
{"molecule": "WO2Br", "what": "The cross section and rate for the ionisation of bromodioxotungsten by electrons, with its polarisability, in the gas", "formula": "BrO2W", "about": "Each species is calculated as one molecule in vacuum, in its lowest form found. Molecules are chosen to fill series, and some have never been made.", "series": ["The ions of MO2Br, in the gas", "The ions of WO2X, in the gas", "The ions of WOₙBr, in the gas", "The ions of WO2Brₙ, in the gas"], "method": {"structure": "The lowest form found of the neutral, a doublet, from starts that the learned potential OrbMol-v2 proposed. It was relaxed in ωB97X-D3(BJ), in PySCF.", "cross_section": "The binary-encounter-Bethe (BEB) model of Kim and Rudd (Phys. Rev. A 50, 3954), a formula with no fitted constant, on the binding and kinetic energies of Hartree–Fock orbitals from PySCF 2.15.1. Those are in def2-TZVP. The level with the largest share (80%) of the orbital that ωB97X-D3(BJ)'s ion lacks is moved to ωB97M-V's vertical ionisation energy, as is any that lies above that, and the others keep Hartree–Fock's energies, which are often too deep. The rates depend strongly on those levels, so they're rougher than the peak. It's the total over all the ions that a collision gives, but leaves out excitation followed by autoionisation. Orbitals of like energies are listed together. Atoms beyond Ne have that basis uncontracted, and SBKJC core potentials, after Huo and Kim (Chem. Phys. Lett. 319, 576). Ionisation from those cores is left out.", "on_G₀W₀'s_levels": "The same sum, on ωB97X-D3(BJ)'s orbitals in that basis, with their binding energies from PySCF's G₀W₀ (density-fitted, by analytic continuation), and with no level moved. Each estimates a band of the photoelectron spectrum, without spin–orbit coupling, though beyond about 20 eV a real band often breaks up into satellites. Levels that DFT puts deeper than 40 eV only keep DFT's energies, and are marked so. A level's make-up is Löwdin's, in the free atoms' orbitals. Each spin has levels of its own, which only roughly stand for the ion's multiplets.", "dipole_and_polarisability": "ωB97M-V without its VV10 term, in PySCF, with all electrons in x2c-TZVPPall and diffuse functions. The polarisability is the electronic part alone, from the dipole in small static fields."}, "checks_against_measurements": ["On 1 measured peak cross section of a transition metal's compound, BEB on Hartree–Fock's levels is off by 0.30 Å² (2.0%), but that is too few to judge. BEB on G₀W₀'s levels is off by 9.7%.", "The rates, and the cross sections away from the peak, aren't checked.", "On 23 measured first photoelectron bands of transition metals' compounds (mostly closed shells), G₀W₀ is off by a mean of 0.25 eV (2.6%) and at most 0.7 eV, which passes the limit of 5% that was set beforehand. Their deeper levels aren't checked.", "On 16 measured polarisabilities (of hydrides, halides, three metallocenes and OsO4), ωB97M-V is off by a mean of 0.31 Å³ (3.6%), which passes the limit of 6% that was set beforehand, as do its trends. It had no case like this one, so this counts as unchecked."], "vertical_ionisation_energy_eV": {"ωB97M-V": 9.96, "PBE0-D3(BJ)": 9.91, "r²SCAN-D4": 9.85, "B2GP-PLYP-D3(BJ)": 9.62, "CCSD(T)": 9.75}, "Hartree–Fock_orbitals_[binding_eV,kinetic_eV,electrons]": [[11.3, 37.0, 1, "moved to the ionisation energy"], [12.5, 23.9, 1], [12.6, 31.9, 1], [12.7, 20.0, 2], [13.2, 35.1, 1], [13.2, 58.2, 1], [14.0, 34.0, 2], [14.1, 64.0, 1], [14.4, 46.0, 1], [15.7, 59.3, 1], [15.8, 48.2, 2], [16.2, 56.2, 1], [16.8, 58.5, 3], [17.1, 56.6, 1], [29.0, 14.5, 2], [33.7, 80.3, 2], [35.2, 83.3, 2], [55.1, 51.5, 1], [56.9, 49.4, 2], [58.4, 49.4, 3], [97.4, 36.7, 2], [560.7, 794.6, 4]], "BEB_cross_section_Å²": {"10 eV": 0.00236, "12 eV": 0.127, "15 eV": 0.915, "20 eV": 3.12, "30 eV": 6.26, "50 eV": 8.95, "70 eV": 9.69, "100 eV": 9.66, "200 eV": 7.97, "500 eV": 4.84, "1000 eV": 2.98}, "its_peak": {"eV": 82, "Å²": 9.77}, "BEB_rate_coefficient_for_Maxwellian_electrons_m³_per_s": {"kT = 2 eV": {"value": 1.4e-16, "with_the_methods'_highest_and_lowest_ionisation_energies": [1.4e-16, 1.5e-16]}, "kT = 3 eV": {"value": 1.4e-15, "with_the_methods'_highest_and_lowest_ionisation_energies": [1.4e-15, 1.4e-15]}, "kT = 5 eV": {"value": 1.1e-14, "with_the_methods'_highest_and_lowest_ionisation_energies": [1.1e-14, 1.1e-14]}, "kT = 10 eV": {"value": 6.1e-14, "with_the_methods'_highest_and_lowest_ionisation_energies": [6.1e-14, 6.2e-14]}}, "on_G₀W₀'s_levels": {"G₀W₀_levels_[binding_eV,kinetic_eV,electrons,make-up]": [[9.9, 38.0, 1, "52% W 5d, 24% W 6s"], [11.7, 40.4, 2, "53% Br 4p, 46% O 2p"], [12.0, 28.1, 2, "76% Br 4p, 22% O 2p"], [12.0, 48.6, 2, "62% O 2p, 36% Br 4p"], [12.4, 42.2, 1, "49% O 2p, 43% Br 4p"], [12.6, 38.6, 1, "44% Br 4p, 40% O 2p"], [13.3, 51.7, 2, "62% O 2p, 26% W 5d"], [13.9, 52.6, 2, "64% O 2p, 34% W 5d"], [14.0, 41.3, 1, "40% Br 4p, 38% O 2p"], [14.2, 44.6, 1, "40% O 2p, 32% Br 4p"], [14.5, 58.0, 2, "59% O 2p, 26% W 5d"], [14.8, 50.2, 2, "56% O 2p, 34% W 5d"], [24.7, 15.0, 2, "91% Br 4s"], [28.7, 83.4, 3, "81% O 2s"], [29.1, 81.3, 1, "80% O 2s"], [51.3, 50.2, 3, "98% W 5p", "DFT's"], [51.9, 49.3, 3, "94% W 5p", "DFT's"], [87.2, 37.2, 2, "97% W 5s", "DFT's"], [524.0, 793.9, 4, "100% O 1s", "DFT's"]], "BEB_cross_section_Å²": {"10 eV": 0.00634, "12 eV": 0.155, "15 eV": 1.42, "20 eV": 4.08, "30 eV": 7.55, "50 eV": 10.5, "70 eV": 11.2, "100 eV": 11.1, "200 eV": 9.11, "500 eV": 5.49, "1000 eV": 3.36}, "its_peak": {"eV": 80, "Å²": 11.3}, "BEB_rate_coefficient_for_Maxwellian_electrons_m³_per_s": {"kT = 2 eV": 2e-16, "kT = 3 eV": 1.9e-15, "kT = 5 eV": 1.4e-14, "kT = 10 eV": 7.5e-14}, "agreement": "Its first level, at 9.89 eV, is 1% below ωB97M-V's vertical ionisation energy without its spin–orbit shift. Its peak is 16% above that on Hartree–Fock's levels, and its rate at kT = 3 eV is 40% above theirs."}, "in_ωB97M-V": {"dipole_moment_D": 2.51, "mean_polarisability_Å³": 9.62}, "atoms_in_ωB97X-D3(BJ)_Å": "W 0.000 0.000 0.000; O 1.053 -0.979 -0.901; O 0.327 1.645 -0.251; Br -0.850 -0.760 2.122", "run_times": ["ωB97X-D3(BJ) relaxations of a neutral species, with its vibrations, and its single points in four functionals and with spin–orbit coupling, and its ions at that structure, its Hartree–Fock orbitals and its dipole in small fields, in PySCF (4 atoms): 802 s on 4 vCPUs (AMD EPYC).", "ωB97X-D3(BJ) single points of a neutral and its cation, with the neutral's Hartree–Fock orbitals and G0W0 levels, in PySCF (4 atoms): 79 s on 4 vCPUs (AMD EPYC)."]}